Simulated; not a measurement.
{"formula": "CsRbRu2S4", "space_group": "Cm", "property": "effective masses", "method": {"name": "r²SCAN+rVV10 without spin–orbit coupling or phonons, as the bare bands' conductivity masses, averaged over each edge's carriers at 300 K", "program": "The DFT code and BoltzTraP2 26.3.1"}, "notes": ["A carrier's mass is the harmonic mean over directions.", "The distance to the next band is the least at one k-point, among the states within 0.1 eV of the edge.", "The moments are held in their order, which a real crystal may have lost at 300 K. Another order, even of nearly the same energy, can halve or double a heavy mass.", "The remaining notes are on the crystal's structure and ground state.", "r²SCAN+rVV10 can choose the wrong magnetic order, or give one to a crystal that really has none."], "caution": "Some of these results are doubtful; see the notes after them.", "values": {"electron_mass_mₑ": 3.6, "electron_masses_by_direction_mₑ": {"at 2° from c": 1.8, "at 2° from the normal to the bc plane": 5.3, "along b": 12}, "electron_density_of_states_mass_mₑ": 7.2, "effective_density_of_conduction_states_at_300_K_per_cm3": 4.8e+20, "distance_to_the_next_conduction_band_of_its_spin_eV": 0.0, "hole_mass_mₑ": 4.1, "hole_masses_by_direction_mₑ": {"at 10° from c": 3.0, "along b": 3.4, "at 10° from the normal to the bc plane": 8.8}, "hole_density_of_states_mass_mₑ": 5.9, "effective_density_of_valence_states_at_300_K_per_cm3": 3.6e+20, "distance_to_the_next_valence_band_of_its_spin_eV": 0.0}, "structure": {"cell": {"a": 12.644, "b": 5.406, "c": 6.923, "beta": 116.89}, "sites": [["Cs", "2a", 0, 0, 0], ["Rb", "2a", 0.3398, 0, 0.2801], ["Ru", "4b", 0.1661, 0.2502, 0.6353], ["S", "2a", 0.0053, 0, 0.5142], ["S", "2a", 0.3258, 0, 0.7533], ["S", "2a", 0.6569, 0, 0.3689], ["S", "2a", 0.678, 0, 0.9048]], "relaxed_in": "r²SCAN+rVV10", "starting_structure": "a calculated one from the Open Quantum Materials Database"}, "ground_state": {"method": "r²SCAN+rVV10", "program": "dft", "energy_above_hull_meV_per_atom": 93, "magnetic_order": "antiferromagnetic"}, "notes_on_the_results": {"notes": ["The gap of these bands, 0.25 eV, is well under HSE06's, 1.02, but HSE06 can overstate the gaps of such compounds, so either may be the nearer.", "The real crystal may be a metal, without these band edges.", "The magnetic cell is twice as large as the crystal's primitive cell. That folds the bands, so the next band can be the same one, brought from another wavevector.", "The remaining notes are on the crystal's structure and ground state.", "The crystal's relaxation began in space group Imm2 with 8 atoms in the primitive cell, and didn't keep that symmetry.", "Calculated moments can open a gap as narrow as this crystal's in one that is really a metal, as r²SCAN's do in TaSe₂, though a real gap may also be wider.", "The ground state leaves out spin–orbit coupling, which is strong on Ru, and can change or remove the moments, and with them the order and any gap."], "on_the_method": {"known_error": "We have no test on magnets or on bands as narrow as its electrons' and holes', whose masses depend strongly on the functional, and whose real carriers often hop as small polarons."}}, "run_times": {"this_property": ["r²SCAN+rVV10 single point with band energies, 7 runs (16 atoms, 240 k-points, spin-polarised): from 30 s (bands at 2 k-points) to 3.5 min (bands at 320 k-points) on 16 vCPUs (Intel Xeon), summing to 12 min.", "BoltzTraP2, band interpolation and Boltzmann transport (16 atoms, 16 bands, 571 irreducible k-points): 23 s on 4 vCPUs (Intel Xeon).", "Together these used 3.2 vCPU-hours."]}}